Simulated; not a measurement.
{"formula": "AgInTeS4", "space_group": "Imma", "property": "dielectric response", "method": {"name": "r²SCAN perturbation theory, at 0 K", "program": "dft", "known_error": "In our tests against measurements, in r²SCAN, electronic permittivities over 5, in transition metals' compounds, were typically 16% too high (12 crystals)."}, "notes": ["In our tests on crystals that have gaps under 1.5 eV and no Pb or Bi, the electronic permittivity was up to 40% off.", "The indices and the reflectance, at normal incidence, hold well below the gap and above the vibrations, and the polarisability is by Clausius and Mossotti's relation. A single permittivity is a mean over directions, and the single index and the reflectance follow from the mean electronic permittivity. The principal indices are listed lowest first, and the birefringence is their spread.", "Tensors have x along a and y in the plane of a and b, and a Born tensor is that of the atom at its site's listed position, with a row for each direction of the field. An element's sites are numbered in the structure's order.", "The listed frequencies are harmonic, at Γ and transverse, with each degenerate set given once, and a negative one is imaginary. Stability away from Γ wasn't calculated.", "The values leave out spin–orbit coupling.", "The remaining notes are on the crystal's structure and ground state.", "r²SCAN puts Cu's and Ag's filled d levels too high, so such a compound's gap is typically 0.6 to 1.1 eV too narrow, and can close."], "caution": "Some of these results are doubtful; see the notes after them.", "values": {"static_permittivity": null, "electronic_permittivity": 9.97, "ionic_permittivity": null, "refractive_index": 3.16, "principal_refractive_indices": [2.94, 3.111, 3.404], "birefringence": 0.464, "reflectance_below_the_gap": 0.269, "electronic_polarisability_Å3_per_formula_unit": 29.7, "static_permittivity_tensor": null, "electronic_permittivity_tensor": [[8.64, 0, 0], [0, 11.6, 0], [0, 0, 9.68]], "born_charges_e": [{"site": "Ag", "mean": 1.09, "tensor": [[1.25, 0, 0], [0, 0.93, 0], [0, 0, 1.1]]}, {"site": "In", "mean": 3.42, "tensor": [[3.81, 0, 1.91], [0, 2.96, 0], [2.56, 0, 3.49]]}, {"site": "Te", "mean": 5.54, "tensor": [[2.61, 0, 0], [0, 8.94, 1.84], [0, 1.22, 5.07]]}, {"site": "S1", "mean": -2.34, "tensor": [[-1.77, 0, 0], [0, -1.72, -0.51], [0, -0.57, -3.52]]}, {"site": "S2", "mean": -2.69, "tensor": [[-2.06, 0, -0.56], [0, -4.7, 0], [-0.46, 0, -1.31]]}], "infrared_active_frequencies_cm-1": [-25, 47, 56, 56, 63, 74, 81, 125, 132, 134, 160, 161, 195, 201, 209, 222, 280, 287, 294, 317], "permittivity_that_each_adds": null, "other_optical_frequencies_cm-1": [-99, 57, 62, 72, 77, 95, 168, 171, 197, 202, 224, 227, 234, 234, 252, 277, 281, 282, 320], "highest_polar_longitudinal_frequency_cm-1": 320}, "structure": {"cell": {"a": 7.687, "b": 7.766, "c": 11.108}, "sites": [["Ag", "4e", 0, 0.25, 0.6361], ["In", "4c", 0.25, 0.25, 0.25], ["Te", "4a", 0, 0, 0], ["S", "8h", 0, 0.0213, 0.2416], ["S", "8i", 0.2429, 0.25, 0.0088]], "relaxed_in": "r²SCAN", "starting_structure": "a calculated one from the Alexandria database"}, "ground_state": {"method": "r²SCAN", "program": "dft", "energy_above_hull_meV_per_atom": 35, "magnetic_order": "none"}, "notes_on_the_results": {"notes": ["The least direct gap is only 1.10 eV in r²SCAN, whose gaps are usually too narrow, so the electronic permittivity and the figures that grow with it may be too large. In our tests r²SCAN's ε∞ was 7% above measurement in GaAs, but 29% in Cu₂O, whose band edge has d states.", "The static permittivity is too unsure to count as a result. A vibration at Γ is imaginary, at 99i cm⁻¹, so in r²SCAN the crystal would distort, unless zero-point motion or heat holds it. The ions' response holds only at a minimum. Moving the atoms along the vibration at 99i cm⁻¹ would lower the space group to I2_12_12_1. From the electrons and the real vibrations alone, the static permittivity would be 14.3 along a, 29.1 along b and 25.6 along c, with a mean of 23.0. That leaves out a polar vibration that came out imaginary or at zero, so a real crystal's value may be far higher for a field along that vibration's dipole.", "The lowest optical vibration's kinetic energy is 60% S and 40% Te, and the highest one's 100% S.", "By site, the lowest vibration's kinetic energy is 60% S2 and 40% Te.", "The structure's symmetry forbids piezoelectricity."]}, "run_times": {"this_property": ["r²SCAN DFPT Γ-point phonons, permittivity and Born charges with their ground state (14 atoms, 72 k-points, further k-points of its own for the field's response): 1.7 min on 16 vCPUs (Intel Xeon)."]}}